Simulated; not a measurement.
{"formula": "MnTe", "space_group": "F-43m", "property": "altermagnetism and spin splitting", "method": {"name": "r²SCAN+rVV10", "program": "our DFT code", "known_error": "Its classing of a given order agreed with a second analysis for all 137 antiferromagnets in our tests, so it is as sure as the calculated order and structure."}, "notes": ["The values leave out spin–orbit coupling.", "The remaining notes are on the crystal's structure and ground state.", "Without a U, the gap in r²SCAN+rVV10 of a compound with moments on an open d shell can be several times too narrow.", "With spin–orbit coupling a gap in r²SCAN+rVV10 is usually too narrow, so it needn't be nearer the real one than the gap without.", "r²SCAN+rVV10 can choose the wrong magnetic order, or give one to a crystal that really has none."], "caution": "The crystal's structure or ground state is in some doubt; see the notes after the results.", "structure": {"cell": {"a": 6.272}, "sites": [["Mn", "4a", 0, 0, 0], ["Te", "4c", 0.25, 0.25, 0.25]], "relaxed_in": "r²SCAN+rVV10", "starting_structure": "a calculated one from the Open Quantum Materials Database"}, "values": {"is_altermagnet": false, "largest_spin_moment_within_a_sphere_μB": 4.34}, "measured": ["Measured on MnTe (NiAs type, P63/mmc): ordered moment 5 μB (for Mn).", "Measured on MnTe (P63/mmc): ordered moment 4.35 μB (single crystal, for Mn, single-crystal neutron diffraction at 90 K)."], "ground_state": {"method": "r²SCAN+rVV10", "program": "our DFT code", "energy_above_hull_meV_per_atom": 29, "magnetic_order": "antiferromagnetic"}, "repeats": [{"of": "an analysis of altermagnetism", "report": ["VASP calculated it again in r²SCAN+rVV10, from its magnetic order and with no atom moved. The largest moment in an atom's sphere is 4.34 μB, where it was 4.34.", "Spin symmetry: it isn't an altermagnet, since a translation takes one spin's atoms to the other's, which makes the two spins' bands the same at every k-point. None of the orders that the ground state searched is one.", "VASP made no search of its own for magnetic orders."], "run_times": {"this_calculation": ["VASP, r²SCAN+rVV10 single point (8 atoms, 16 k-points, spin-polarised, light settings): 3.9 min on 4 vCPUs (AMD EPYC).", "VASP, r²SCAN+rVV10 single point (8 atoms, 75 k-points, spin-polarised): 3.4 min on 16 vCPUs (AMD EPYC).", "Together these used 70 vCPU-minutes."]}}], "notes_on_the_results": {"notes": ["In the calculated order, spins are opposed in 2/3 of the Mn–Mn pairs at 4.44 Å and in 1/3 at 6.27 Å. The real crystal's pattern can be another.", "It isn't an altermagnet, since a translation takes one spin's atoms to the other's, which makes the two spins' bands the same at every k-point. None of the orders that were searched is one.", "The remaining notes are on the crystal's structure and ground state.", "The crystal lies 29 meV per atom above another structure of this formula, one from our own calculations in space group P4/nmm.", "Another structure of this formula, a measured one (COD 1537607) in space group P6_3/mmc, lies 17 meV per atom below the crystal.", "In its magnetic order, a distortion strains the crystal by up to 0.4%, which is averaged out in the structure that is given."]}}